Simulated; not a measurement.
{"material": "HfGe₂ on GaN(000-1)", "family": "contacts to nitride semiconductors", "design": {"semiconductor": "GaN", "face": "(000-1)", "contact": "HfGe2"}, "name": "HfGe₂ on GaN(000-1)", "semiconductor": "GaN", "semiconductor_face": "(000-1)", "contact": "HfGe2", "contact_structure": "C49", "contact_space_group": "Cmcm", "spin": "none, so any magnetic order is left out", "terminating_element": null, "segregated_element": null, "method": "Periodic cells of alternating semiconductor and contact, each with two interfaces and its own orientation of the contact, which takes the strain. The learned potential PET-MAD chose each cell's endings and arrangement. Our DFT code then relaxed all but the semiconductor's middle in r²SCAN (PAW, 480 eV). A barrier joins r²SCAN's Fermi level to the bulk's HSE06 band edges through the electrostatic potential in that middle, with spin–orbit coupling in the valence edge. It is the named face's, and the interface energy is the mean of that face's and the opposite one's. The interface energy is against the bulk semiconductor and the strained contact, whose strain energy is the learned potential's, at the chemical potentials given, which are in the middle of any range that is left free, and against the pure element for any added atoms. That with no reservoir has each cell at the potentials that favour it least, of those that the two crystals allow. A relaxation has settled once its forces are under 0.12 eV/Å and the next step promises under 0.03 eV, or once they are under 0.35 eV/Å and two steps have gained under 0.03 eV.", "check_against_measurements": {"summary": "This method failed its comparison with measurements on such contacts. Against published electron barriers of 13 contacts on GaN and AlN, it was 1.16 eV off (root mean square), though studies of n-type and p-type layers differ by more than that among themselves. Within one study, the difference between two contacts was 1.00 eV off, which is worse than the 0.42 eV of predicting none. AlGaN₂, BN, most compounds and interface energies are unchecked. That comparison came before the search was made to favour stoichiometric faces, and a rerun of most of its cases was still worse than predicting none. The calculated gaps of GaN and AlN are 3.15 and 5.61 eV, against a measured 3.43 (Liu et al., MRS Proceedings) and 6.02 (Physical Review B 82, 075208, 2010). So these values are this method's, and aren't known to be a real contact's.", "properties": {}}, "notes": ["with one cell, the barrier is that of the arrangement found, and another search could give a different one", "on this polar face the barrier is rough, as the potential's slope in the semiconductor's middle is followed in a straight line to the face", "every interface is clean and at 0 K; the search lets the outer 3 to 4 Å of each crystal mix, which for a reactive metal can take up most or all of the contact, as that may be only 11 Å thick", "the search is short and can miss the lowest arrangement, and the barriers have no image lowering or band bending", "the k-mesh is shifted to leave out the zone's centre, so states at a band's very edge aren't sampled; a negative barrier means that the Fermi level lies in the band, and its size is rough", "VASP supplied the band edges' small steps from the k-mesh to the true extrema, and the spin–orbit shift", "in choosing the cells, any more or less N than a stoichiometric face has was priced at whichever end of the semiconductor's range of chemical potentials favours it least", "the search could add or remove outer atoms, so the element that meets the contact needn't be the one that usually ends this face"], "electron_barrier_eV": 0.85, "hole_barrier_eV": 2.31, "hse06_band_gap_eV": 3.15, "interface_energy_J_per_m2": 0.66, "interface_energy_with_no_reservoir_J_per_m2": 1.47, "values_are": "means over the cells", "cells_without_a_result": 0, "barrier_standard_error_eV": 0.27, "barrier_standard_error_is": "from the 0.27 eV by which such a contact's cells usually scatter", "chemical_potentials_against_the_elements_eV": {"Ga": -0.65, "N": -0.65, "Hf": -0.72, "Ge": -0.36}, "cells": [{"contact_face": "(010)", "contact_strains_percent": [3.7, -0.4], "area_angstrom2": 44.0, "formula": "Ga40Ge25Hf16N43", "electron_barrier_eV": 0.85, "hole_barrier_eV": 2.31, "interface_energy_J_per_m2": 0.66, "rough_electron_barrier_at_the_opposite_face_eV": 1.15, "k_mesh": [6, 4, 1], "largest_force_eV_per_angstrom": 0.059, "relaxation_settled": true, "thickest_mixed_layer_angstrom": 0.0, "contact_atoms": 41, "contact_atoms_over_3.6_angstrom_from_the_semiconductors": 27, "structure_from_the_learned_potential": {"lattice_angstrom": [[4.783, 2.761, 0.0], [-6.377, 5.523, 0.0], [-2.55, 0.498, 38.652]], "species": ["Ge", "Ge", "Ge", "Ge", "Ge", "Ge", "Hf", "Ge", "Hf", "Hf", "Hf", "N", "N", "N", "N", "Ga", "Ga", "Ga", "Ga", "N", "N", "N", "Ga", "N", "Ga", "Ga", "Ga", "Ga", "Ga", "N", "N", "N", "N", "N", "Ga", "Ga", "Ga", "Ga", "Ga", "N", "N", "N", "N", "N", "Ga", "Ga", "Ga", "Ga", "Ga", "N", "N", "N", "N", "N", "Ga", "Ga", "Ga", "Ga", "Ga", "N", "N", "N", "N", "N", "Ga", "Ga", "Ga", "Ga", "Ga", "N", "N", "N", "N", "N", "Ga", "Ga", "Ga", "Ga", "Ga", "N", "N", "N", "N", "N", "Ga", "Ga", "Ga", "Ga", "Ga", "N", "N", "N", "N", "N", "Ge", "Hf", "Hf", "Hf", "Ge", "Ge", "Ge", "Ge", "Ge", "Hf", "Hf", "Hf", "Ge", "Ge", "Ge", "Ge", "Ge", "Ge", "Hf", "Hf", "Hf", "Ge", "Ge", "Ge", "Ge", "Ge", "Ge", "Hf", "Hf", "Hf"], "cartesian_positions_angstrom": [[1.624, 1.866, -13.302], [-0.773, 6.367, -13.296], [-0.472, 0.523, -13.328], [-1.939, 2.722, -13.248], [-3.266, 4.934, -13.23], [0.472, 4.112, -13.037], [-2.808, 6.989, -11.524], [-1.145, 1.397, -10.839], [-1.491, 4.268, -10.881], [-4.67, 4.612, -10.783], [1.25, 2.868, -10.466], [-4.446, 6.533, -10.035], [-1.46, 6.254, -10.047], [-3.157, 3.644, -9.942], [1.583, 2.779, -7.571], [-4.723, 6.425, -8.065], [-1.595, 6.41, -8.1], [3.219, 3.71, -8.144], [-3.19, 3.636, -8.024], [-6.359, 5.518, -7.53], [-1.592, 2.742, -7.422], [-3.165, 5.503, -7.429], [-0.09, 3.735, -8.198], [-0.013, 5.522, -7.412], [-3.179, 5.52, -5.48], [-1.588, 2.754, -5.481], [-0.002, 5.52, -5.479], [0.003, -0.003, -5.527], [1.587, 2.772, -5.532], [-4.787, 6.45, -4.902], [-3.184, 3.679, -4.865], [-1.592, 6.452, -4.872], [3.188, 3.666, -4.893], [0.006, 3.676, -4.875], [-4.783, 6.443, -2.917], [-3.188, 3.682, -2.917], [-1.594, 6.443, -2.917], [3.188, 3.682, -2.917], [0.0, 3.682, -2.917], [-3.188, 5.522, -2.277], [-1.594, 2.761, -2.277], [0.0, 5.522, -2.277], [0.0, 0.0, -2.277], [1.594, 2.761, -2.277], [-3.188, 5.522, -0.32], [-1.594, 2.761, -0.32], [0.0, 5.522, -0.32], [0.0, 0.0, -0.32], [1.594, 2.761, -0.32], [-4.783, 6.443, 0.32], [-3.188, 3.682, 0.32], [-1.594, 6.443, 0.32], [3.188, 3.682, 0.32], [0.0, 3.682, 0.32], [-4.783, 6.443, 2.277], [-3.188, 3.682, 2.277], [-1.594, 6.443, 2.277], [3.188, 3.682, 2.277], [0.0, 3.682, 2.277], [-3.188, 5.522, 2.917], [-1.594, 2.761, 2.917], [0.0, 5.522, 2.917], [0.0, 0.0, 2.917], [1.594, 2.761, 2.917], [-3.187, 5.526, 4.865], [-1.586, 2.757, 4.863], [0.005, 5.513, 4.864], [-0.008, 0.013, 4.864], [1.592, 2.775, 4.863], [-4.788, 6.46, 5.491], [-3.178, 3.672, 5.492], [-1.582, 6.452, 5.482], [3.176, 3.688, 5.545], [-0.003, 3.671, 5.545], [1.58, 0.956, 7.425], [-3.167, 3.657, 7.426], [-1.566, 6.464, 7.416], [3.161, 3.697, 7.506], [-0.005, 3.656, 7.506], [-3.188, 5.526, 7.946], [0.018, 5.512, 8.069], [-0.003, 0.028, 8.071], [1.589, 2.754, 8.213], [-1.606, 2.766, 8.216], [-3.175, 5.537, 9.827], [0.037, 5.546, 9.999], [0.033, 0.029, 10.002], [1.599, 2.7, 10.201], [-1.648, 2.804, 10.207], [-1.604, 6.444, 10.438], [-4.709, 6.318, 10.727], [-3.265, 3.817, 10.726], [-0.001, 3.737, 10.84], [3.223, 3.658, 10.844], [-1.661, 6.403, 12.414], [-4.06, 5.013, 12.537], [-0.193, 4.124, 12.916], [3.459, 3.277, 12.917], [1.073, 1.813, 13.514], [-2.612, 2.816, 13.523], [0.154, 6.011, 15.032], [-3.31, 6.883, 15.034], [-0.772, 2.308, 15.294], [-5.752, 5.565, 15.915], [1.612, 3.688, 15.916], [-2.182, 4.566, 15.92], [-0.248, 4.156, 18.025], [3.475, 3.221, 18.024], [-3.966, 5.072, 18.036], [-1.57, 6.452, 18.018], [-2.647, 2.765, 18.044], [1.097, 1.851, 18.042], [0.277, 5.991, 20.181], [-0.776, 2.309, 20.178], [-3.425, 6.912, 20.184], [-2.112, 4.607, 20.817], [1.615, 3.687, 20.824], [-5.818, 5.537, 20.838], [-0.25, 4.122, 22.569], [3.464, 3.199, 22.577], [-3.981, 5.051, 22.592], [-2.65, 2.766, 23.257], [1.06, 1.821, 23.343], [-1.589, 6.406, 23.284]]}, "structure_relaxed_in_r2scan": {"lattice_angstrom": [[4.783, 2.761, 0.0], [-6.377, 5.523, 0.0], [-2.525, 0.53, 38.823]], "species": ["Ge", "Ge", "Ge", "Ge", "Ge", "Ge", "Hf", "Ge", "Hf", "Hf", "Hf", "N", "N", "N", "N", "Ga", "Ga", "Ga", "Ga", "N", "N", "N", "Ga", "N", "Ga", "Ga", "Ga", "Ga", "Ga", "N", "N", "N", "N", "N", "Ga", "Ga", "Ga", "Ga", "Ga", "N", "N", "N", "N", "N", "Ga", "Ga", "Ga", "Ga", "Ga", "N", "N", "N", "N", "N", "Ga", "Ga", "Ga", "Ga", "Ga", "N", "N", "N", "N", "N", "Ga", "Ga", "Ga", "Ga", "Ga", "N", "N", "N", "N", "N", "Ga", "Ga", "Ga", "Ga", "Ga", "N", "N", "N", "N", "N", "Ga", "Ga", "Ga", "Ga", "Ga", "N", "N", "N", "N", "N", "Ge", "Hf", "Hf", "Hf", "Ge", "Ge", "Ge", "Ge", "Ge", "Hf", "Hf", "Hf", "Ge", "Ge", "Ge", "Ge", "Ge", "Ge", "Hf", "Hf", "Hf", "Ge", "Ge", "Ge", "Ge", "Ge", "Ge", "Hf", "Hf", "Hf"], "cartesian_positions_angstrom": [[1.589, 1.786, -13.333], [-0.818, 6.288, -13.332], [-0.567, 0.454, -13.418], [-2.036, 2.622, -13.29], [-3.282, 4.88, -13.28], [0.403, 4.037, -13.175], [-2.809, 6.976, -11.506], [-1.26, 1.307, -10.717], [-1.554, 4.196, -10.937], [-4.727, 4.653, -10.812], [1.132, 2.76, -10.585], [-4.388, 6.555, -10.023], [-1.448, 6.212, -10.08], [-3.208, 3.73, -9.968], [1.589, 2.783, -7.503], [-4.72, 6.45, -8.055], [-1.586, 6.412, -8.124], [3.197, 3.723, -8.154], [-3.188, 3.661, -8.04], [-6.356, 5.52, -7.526], [-1.584, 2.772, -7.434], [-3.16, 5.518, -7.429], [-0.052, 3.746, -8.225], [-0.003, 5.533, -7.425], [-3.176, 5.525, -5.485], [-1.582, 2.762, -5.5], [0.002, 5.521, -5.494], [0.003, -0.001, -5.535], [1.59, 2.776, -5.524], [-4.785, 6.45, -4.886], [-3.182, 3.682, -4.861], [-1.588, 6.454, -4.866], [3.194, 3.676, -4.881], [0.007, 3.684, -4.861], [-4.783, 6.443, -2.917], [-3.188, 3.682, -2.917], [-1.594, 6.443, -2.917], [3.188, 3.682, -2.917], [0.0, 3.682, -2.917], [-3.188, 5.522, -2.277], [-1.594, 2.761, -2.277], [0.0, 5.522, -2.277], [0.0, 0.0, -2.277], [1.594, 2.761, -2.277], [-3.188, 5.522, -0.32], [-1.594, 2.761, -0.32], [0.0, 5.522, -0.32], [0.0, 0.0, -0.32], [1.594, 2.761, -0.32], [-4.783, 6.443, 0.32], [-3.188, 3.682, 0.32], [-1.594, 6.443, 0.32], [3.188, 3.682, 0.32], [0.0, 3.682, 0.32], [-4.783, 6.443, 2.277], [-3.188, 3.682, 2.277], [-1.594, 6.443, 2.277], [3.188, 3.682, 2.277], [0.0, 3.682, 2.277], [-3.188, 5.522, 2.917], [-1.594, 2.761, 2.917], [0.0, 5.522, 2.917], [0.0, 0.0, 2.917], [1.594, 2.761, 2.917], [-3.184, 5.525, 4.87], [-1.585, 2.755, 4.865], [0.006, 5.512, 4.868], [-0.006, 0.01, 4.868], [1.593, 2.772, 4.865], [-4.785, 6.458, 5.486], [-3.176, 3.672, 5.486], [-1.58, 6.451, 5.484], [3.178, 3.686, 5.536], [-0.001, 3.67, 5.536], [1.587, 0.952, 7.426], [-3.163, 3.659, 7.426], [-1.566, 6.46, 7.427], [3.167, 3.696, 7.503], [0.002, 3.656, 7.502], [-3.186, 5.524, 7.947], [0.026, 5.51, 8.058], [0.002, 0.028, 8.06], [1.596, 2.753, 8.198], [-1.599, 2.766, 8.201], [-3.174, 5.531, 9.844], [0.047, 5.547, 10.0], [0.043, 0.026, 10.003], [1.599, 2.689, 10.2], [-1.651, 2.8, 10.204], [-1.595, 6.441, 10.411], [-4.708, 6.319, 10.726], [-3.256, 3.807, 10.726], [0.001, 3.729, 10.83], [3.223, 3.655, 10.831], [-1.64, 6.413, 12.384], [-4.026, 5.034, 12.591], [-0.22, 4.105, 12.902], [3.44, 3.271, 12.903], [1.061, 1.796, 13.538], [-2.638, 2.81, 13.543], [0.192, 6.012, 15.096], [-3.371, 6.872, 15.094], [-0.788, 2.303, 15.314], [-5.782, 5.562, 15.934], [1.602, 3.682, 15.933], [-2.175, 4.563, 15.938], [-0.253, 4.154, 18.052], [3.457, 3.216, 18.054], [-3.973, 5.069, 18.059], [-1.587, 6.443, 18.058], [-2.654, 2.765, 18.08], [1.068, 1.831, 18.081], [0.271, 5.987, 20.217], [-0.795, 2.3, 20.204], [-3.432, 6.911, 20.213], [-2.122, 4.603, 20.881], [1.593, 3.68, 20.915], [-5.824, 5.541, 20.912], [-0.27, 4.134, 22.688], [3.435, 3.2, 22.689], [-3.998, 5.042, 22.686], [-2.666, 2.753, 23.358], [1.035, 1.828, 23.429], [-1.614, 6.425, 23.349]]}}], "notes_on_the_results": {"notes": ["the search could add or remove atoms at the chemical potentials given, as if from a reservoir, and the interface energy includes what that gained; had the two crystals been their only source, with pure elements left over, the same cells would give 1.47 J/m², or less if those elements reacted in turn"]}, "run_times": ["structure search with the learned potential PET-MAD (124 atoms): 552 s on 16 vCPUs (AMD EPYC).", "r²SCAN relaxation in our DFT code (124 atoms): 587 s on 16 vCPUs (Intel Xeon).", "r²SCAN single point in our DFT code (124 atoms): 3,009 s on 16 vCPUs (Intel Xeon)."]}